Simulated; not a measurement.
{"property": "capture of carriers at a defect's level", "host": "α-quartz SiO₂", "formula": "SiO2", "space_group": "P3_221", "defect": "C on a site of Si next to F on a site of O", "symbol": "C_Si–F_O", "level": "(+1/0)", "method": "Every value is calculated by DFT, and not measured, in our plane-wave PAW DFT code. Each is under its method's name: the screened hybrid HSE06; DD-r²SCAN, which is r²SCAN with a share of 1/ε∞ = 0.417 of unscreened exact exchange; the middle-range hybrid HISS; or plain r²SCAN, whose gap is too narrow. The cell has 144 sites, on r²SCAN's lattice, with one mean-value k-point and smooth cutoffs centred on 510 eV (HSE06 and HISS) and 570 eV (DD-r²SCAN and r²SCAN). Each charge's start came from a search of many sites, shapes and spins in r²SCAN and HSE06, on an earlier build. HSE06 relaxed those starts. To find two states that a downhill path joins, one charge's structure is then given the other charge and relaxed. Each method relaxed both states at those spins, and followed each along the line through the minima, with closed shells kept unpolarised. Lower electronic states were searched for at both minima's structures, and not at the other points. The points take a looser SCF tolerance than the default, which moved a test's energy by under 0.2 meV. Where the carrier leaves its orbital on the defect, the difference of the two curves is extended as a straight line. Levels have Kumagai and Oba's correction (Phys. Rev. B 89, 195205), and count from that method's own band edges. The ions beyond the cell are added, as a second vibration that a point charge displaces, to the relaxation energies, Huang–Rhys factors, light, barriers and cross-sections. Cross-sections follow Alkauskas, Yan and Van de Walle (Phys. Rev. B 90, 075202), on each method's anharmonic curves. All take HSE06's electron–phonon coupling with the bands within 26 meV of the edge, uncorrected for the cell's charge, and a point charge's Sommerfeld factor at HSE06's harmonic mean mass. That analysis is by our own code. There is no spin–orbit coupling, dispersion term, vibrational entropy or narrowing of the gap by vibrations.", "lab_check": {"result": "This kind missed most of the marks that were set before it was compared with measurements. Only its levels passed. The figures are HSE06's, mostly for Si, Ge and GaN, and no gate oxide or silicon nitride was checked.", "levels": "Passed in HSE06 and DD-r²SCAN, and missed in the other two. 55 of 57 were found, and missed by 0.13 eV on average (10% of the gap), and by up to 0.67. DD-r²SCAN's missed by 0.13, HISS's by 0.18 and r²SCAN's by 0.28. Differences within a host missed by 0.14 eV, which is 90% of their mean size, though those over 0.2 eV had the right sign in 93% of pairs. The only three in oxides (Ga₂O₃ and ZnO) were all about 0.4 eV too shallow (34 to 71% of their depth). HSE06's gaps of GaN and AlN are 8% too narrow, and the other hybrids' 5 to 16% too wide. Oxides' gaps may be further off.", "relaxation_energies": "Missed. 20 were too large by 0.17 eV on average (53% of the measured mean), as an offset and not a factor, and the other hybrids' were larger still. In GaN about 0.07 eV of that comes from how the measured ones are defined. Changes within a host were good to 28%, and those over 0.1 eV had the right sign in 96% of pairs. Ten phonon energies were 37% too low, largely as they leave out the ions beyond the cell.", "light": "Missed. All 16 energies were too low, by 0.45 eV on average (17%; DD-r²SCAN's missed by 12% and HISS's by 11%) and by up to 1.3 in ZnO, though changes over 0.2 eV within a host all had the right sign. Ten widths in GaN were within 11% on average, but their order was unreliable.", "cross_sections": "Missed badly. 30 of 44 got a value. The 16 that release under three times their relaxation energy were off by a median factor of 10, and by up to 10⁵. The other 14 were off by a median factor of about 6,000, and by up to 10¹⁰ or more, nearly all too low, as were all 7 at attractive centres.", "barriers": "Missed. The cross-sections' own had a value for only 11, which missed by 0.02 eV on average, or as much as their size. Of the 16 classical barriers on the curves, 8 were under 0.1 eV, and the rest were 0.12 to 2.3 eV. So a high barrier or a small cross-section here doesn't show that the real capture is slow."}, "known_error": "A random sample, of 69 levels of 25 defects, was repeated in HSE06 in a cell about twice as large, at one k-point. In gaps over 2 eV the levels moved by 0.3% of the gap on average, the relaxation energies by 1.5% of their mean and the barriers by 5% of theirs. In narrower gaps those were 1.3%, 7% and 27%, the last mostly in a few cases. Cross-sections typically moved under twofold, but at worst by over 10⁵ (in Ge). By the later, fuller set of those repeats, about one in nine distances between the minima, and one in seven Huang–Rhys factors, moved by 10% or more. Searching 26 crossings in all coordinates changed their barriers by about 20% of their mean, and lowered 5 by over 0.1 eV. In a small cell, VASP's HSE06 repeated 172 sums of the two relaxation energies to 0.3% of their mean in the wider gaps, and to 0.5% in the narrower. In one more it ended in another electronic state, and was 55% higher. A barrier that rests on an extended curve is rough. Searching 61 defects again, with three times the random moves, found a lower state at 7 of their 183 stable charges (4%).", "definitions": "Q is the mass-weighted distance along the straight line from the higher charge's minimum (x = 0) to the lower's (x = 1). A charge's relaxation energy is its energy at the other's structure above its own minimum. Its phonon energy is from the cell's curvature along Q about that minimum, and its Huang–Rhys factor counts the phonons in its relaxation. A barrier on the curves is the least classical energy at which the two states meet, with the carrier at its band's edge. Tunnelling or a crossing off the line can make a real activation energy far lower, and a repulsive centre's field adds to it. Marcus's is (released − λ)²/4λ, for the mean relaxation energy λ, where the two are within twofold. A capture is inverted if it releases more than the final charge's relaxation energy. Light's energies are vertical ones, between the level and that band's edge. They're given where they lie in the gap and both charges keep the carrier on the defect, and don't show that it glows. A width is at half height, for a Gaussian. It takes one vibration along the line for all those in the cell, and so is narrower than they would give wherever soft and stiff ones both take part. A cross-section is for direct capture by many phonons alone, into one final structure, and is the coefficient over √(3kT/m), with the density-of-states mass. It leaves out capture through excited or hydrogen-like states, other vibrations, Auger capture and light, so a real one can be far larger. The carrier is taken to be in its band, though many oxides trap holes by themselves. A host's atom between the sites, with an empty site beside it, has sometimes just swung aside by about 1 Å, with its bonds whole. A small v is a vacancy.", "notes_with_values_in_HSE06_unless_they_name_another_method": ["Some of these results are doubtful; see the notes after them."], "band_gap_eV": {"HSE06": 7.82, "DD-r²SCAN": 10.58, "HISS": 8.97, "r²SCAN": 6.61}, "level_above_valence_band_eV": {"HSE06": 5.18, "DD-r²SCAN": 6.71, "HISS": 5.82, "r²SCAN": 4.24}, "distance_between_the_minima_u½Å": {"HSE06": 2.59, "DD-r²SCAN": 2.69, "HISS": 2.63, "r²SCAN": 2.64}, "longest_move_of_an_atom_Å": {"HSE06": 0.19, "DD-r²SCAN": 0.19, "HISS": 0.19, "r²SCAN": 0.21}, "part_of_each_relaxation_energy_from_ions_beyond_the_cell_eV": 0.33, "states": [{"charge": 1, "net_spin_μB": 0, "structure_in_HSE06": "One C lies 0.69 Å from a 4-fold site of Si, with 3 O at 1.27 to 1.28 Å. One F lies on a 2-fold site of O, with 1 Si at 1.58 Å. Those two atoms are 2.51 Å apart.", "relaxation_energy_eV": {"HSE06": 2.57, "DD-r²SCAN": 2.78, "HISS": 2.7, "r²SCAN": 2.49}, "phonon_energy_meV": {"HSE06": 51, "DD-r²SCAN": 52, "HISS": 52, "r²SCAN": 50}, "Huang_Rhys_factor": {"HSE06": 46.0, "DD-r²SCAN": 50.0, "HISS": 48.0, "r²SCAN": 46.0}}, {"charge": 0, "net_spin_μB": 1, "structure_in_HSE06": "One C lies 0.87 Å from a 4-fold site of Si, with 3 O at 1.35 to 1.37 Å. One F lies 0.33 Å from a 2-fold site of O, with 1 Si at 1.57 Å. Those two atoms are 2.79 Å apart.", "relaxation_energy_eV": {"HSE06": 1.99, "DD-r²SCAN": 2.19, "HISS": 2.08, "r²SCAN": 1.92}, "phonon_energy_meV": {"HSE06": 57, "DD-r²SCAN": 57, "HISS": 57, "r²SCAN": 56}, "Huang_Rhys_factor": {"HSE06": 32.0, "DD-r²SCAN": 35.0, "HISS": 33.0, "r²SCAN": 31.0}}], "electron_capture": {"reaction": "C_Si–F_O(+1) + e⁻ → C_Si–F_O(0)", "centre": "attractive", "energy_released_eV": {"HSE06": 2.64, "DD-r²SCAN": 3.87, "HISS": 3.16, "r²SCAN": 2.37}, "barrier_rests_on_an_extended_curve_in": "r²SCAN", "barrier_on_the_curves_eV": {"HSE06": "not found, as the level stops moving", "DD-r²SCAN": "not found, as the level stops moving", "HISS": "not found, as the level stops moving", "r²SCAN": 0.01}, "Marcus's_barrier_eV": {"HSE06": 0.01, "DD-r²SCAN": 0.19, "HISS": 0.06, "r²SCAN": 0.0}, "emitted_light_eV": {"HSE06": 0.65, "DD-r²SCAN": 1.68, "HISS": 1.08, "r²SCAN": 0.44}, "its_width_at_0_K_eV": {"DD-r²SCAN": 0.61, "HISS": 0.6}, "absorbed_light_that_frees_the_carrier_eV": {"HSE06": 5.21, "DD-r²SCAN": 6.65, "HISS": 5.86, "r²SCAN": 4.85}, "doubts_on_the_cross_section": "An attractive centre often captures much faster through its hydrogen-like states. A value over 8.7e-14 cm² passes what s-wave scattering allows at 300 K, so it only shows that the capture is very fast.", "direct_multiphonon_cross_section_at_300_K_cm²": {"r²SCAN": 1.1e-13}, "in_HSE06": {"coupling_eV_per_u½Å": 0.026, "coupling_taken_at": "C_Si–F_O(0)", "Sommerfeld_factor_at_300_K": 25.0}}, "hole_capture": {"reaction": "C_Si–F_O(0) + h⁺ → C_Si–F_O(+1)", "centre": "neutral", "energy_released_eV": {"HSE06": 5.18, "DD-r²SCAN": 6.71, "HISS": 5.82, "r²SCAN": 4.24}, "Marcus's_barrier_eV": {"HSE06": 0.92, "DD-r²SCAN": 1.8, "HISS": 1.23, "r²SCAN": 0.47}, "emitted_light_eV": {"HSE06": 2.61, "DD-r²SCAN": 3.93, "HISS": 3.12, "r²SCAN": 1.75}, "its_width_at_0_K_eV": {"HSE06": 0.92, "DD-r²SCAN": 0.95, "HISS": 0.95, "r²SCAN": 0.88}, "absorbed_light_that_frees_the_carrier_eV": {"HSE06": 7.17, "DD-r²SCAN": 8.9, "HISS": 7.9, "r²SCAN": 6.17}, "direct_multiphonon_cross_section_at_300_K_cm²": {"HSE06": 4.1e-23, "DD-r²SCAN": "under 1e-24", "HISS": "under 1e-24", "r²SCAN": 7.4e-20}, "in_HSE06": {"coupling_eV_per_u½Å": 0.0032, "coupling_taken_at": "C_Si–F_O(+1)", "Sommerfeld_factor_at_300_K": 1.0, "coefficient_at_300_K_cm³_per_s": 2.3e-16, "cross_section_cm²": {"150 K": 1.6e-23, "450 K": 2e-22}, "its_activation_energy_near_300_K_eV": 0.07}}, "agreement_between_methods": {"the_level_lies": {"in the gap's upper half": "HSE06, DD-r²SCAN, HISS and r²SCAN"}, "the_electron's_capture_is": {"inverted": "HSE06, DD-r²SCAN, HISS and r²SCAN"}, "the_hole's_capture_is": {"inverted": "HSE06, DD-r²SCAN, HISS and r²SCAN"}, "range_of_λ_among_the_hybrids_as_percent_of_its_mean": 9}, "atoms_in_HSE06": {"orbital_that_takes_the_carrier": "By Löwdin's projections at x = 0.5 and one k-point, which can make like atoms differ, it has 56% on C1 (mostly p), 11% on O2 (mostly p), 11% on O3 (mostly p) and 11% on O1 (mostly p), and 0% on the half of the atoms that is furthest from the defect.", "bonds_and_near_distances_that_change_most_Å_from_+1_to_0": ["O3–C1 1.279 → 1.368", "Si4–O1 1.701 → 1.614", "O2–Si3 1.712 → 1.630", "O1–C1 1.268 → 1.349", "O2–C1 1.274 → 1.355", "Si2–O3 1.706 → 1.635"], "columns": "atom | place at x = 0, in Å from the defect's middle | move to x = 1, in Å | moments at x = 0 and 1, in μB | Bader charges likewise", "nearest_atoms": ["C1 | 0.80 0.38 -0.89 | 0.12 0.09 -0.12 | 0.00 0.56 | 2.51 1.80", "F1 | -0.80 -0.38 0.89 | -0.01 -0.10 0.08 | 0.00 0.00 | -0.87 -0.87", "O1 | 1.68 0.44 0.02 | -0.10 0.06 0.15 | 0.00 0.11 | -1.42 -1.46", "O2 | 0.12 1.43 -1.11 | -0.17 -0.02 0.07 | 0.00 0.11 | -1.40 -1.43", "O3 | 0.57 -0.67 -1.59 | -0.08 -0.09 0.14 | 0.00 0.12 | -1.41 -1.42", "Si1 | -2.24 -0.05 1.45 | 0.00 -0.02 0.02 | 0.00 0.00 | 3.36 3.36", "Si3 | -1.00 2.12 -2.21 | 0.00 -0.01 0.04 | 0.00 0.01 | 3.35 3.35", "Si4 | 2.70 -0.03 1.29 | -0.07 0.02 -0.03 | 0.00 0.02 | 3.35 3.35"]}, "curves_in_HSE06": {"columns": "x | Q in u½Å | the cell's energy in eV above its own minimum, of C_Si–F_O(+1) | of C_Si–F_O(0). Brackets mark a point that the curve leaves out, as one charge's electrons are changing their state there or before it, and a dash one that wasn't obtained.", "points": ["-1.14 | -2.95 | 2.603 | (3.559)", "-0.83 | -2.16 | 1.399 | 2.853", "-0.54 | -1.40 | 0.594 | 2.400", "-0.25 | -0.66 | 0.134 | 2.050", "0.00 | 0.00 | 0.000 | 1.656", "0.25 | 0.65 | 0.135 | 1.123", "0.50 | 1.30 | 0.549 | 0.571", "0.75 | 1.94 | 1.251 | 0.156", "1.00 | 2.59 | 2.240 | 0.000", "1.24 | 3.22 | 3.449 | 0.158", "1.47 | 3.81 | 4.788 | 0.602", "1.71 | 4.44 | 6.388 | 1.391", "1.98 | 5.14 | 8.204 | 2.579"]}, "host_crystal": {"primitive_cell_Å": ["4.9192 0.0000 0.0000", "-2.4596 4.2602 0.0000", "0.0000 0.0000 5.4160"], "supercell_matrix": [[-2, 1, 0], [-2, -3, 0], [2, 1, 2]], "nearest_image_Å": 13, "means_over_directions_in_r²SCAN": {"optical_permittivity": 2.4, "static_permittivity": 4.5, "mean_longitudinal_optical_phonon_meV": 124}, "masses_of_one_band_and_valley_in_HSE06": {"electron": {"density_of_states": 0.49, "harmonic_mean": 0.49}, "hole": {"density_of_states": 4.2, "harmonic_mean": 3.0}}}, "notes_on_the_results": {"notes_with_values_in_HSE06_unless_they_name_another_method": ["This C_Si–F_O(0) lies 0.08 eV above the lowest that was found at that charge, and so is metastable. The level between the two charges' lowest states is at 5.10 eV from the valence band's edge.", "In HSE06, DD-r²SCAN and HISS the level stops moving along the line before it reaches the conduction band. An excited state, which an extended curve may follow, or other motions could still take it there, so this doesn't show that electrons are captured slowly.", "In r²SCAN the carrier changes its orbital on the defect between the minima. The curves keep to one orbital, so barriers beyond that change are less sure.", "A level that involves a strongly relaxed state can depend on the cell. "]}, "run_times": ["HSE06 relaxation and search for lower electronic states in our DFT code, 4 runs (144 atoms): 18 to 25 s each on one H100.", "HSE06 in our DFT code: both charges' relaxations, the points of both curves, and the searches for lower electronic states (144 atoms): 120 s on one H100.", "HSE06 relaxation of the perfect supercell, and band edges in the primitive cell, in our DFT code (144 atoms): 15 s on one H200.", "HSE06 electron–phonon couplings with the band edges in our DFT code (144 atoms): 115 s on one H100.", "DD-r²SCAN in our DFT code: both charges' relaxations, the points of both curves, and the searches for lower electronic states (144 atoms): 192 s on one H100.", "DD-r²SCAN relaxation of the perfect supercell, and band edges in the primitive cell, in our DFT code (144 atoms): 16 s on one H200.", "HISS in our DFT code: both charges' relaxations, the points of both curves, and the searches for lower electronic states (144 atoms): 177 s on one H100.", "HISS relaxation of the perfect supercell, and band edges in the primitive cell, in our DFT code (144 atoms): 24 s on one H200.", "r²SCAN in our DFT code: both charges' relaxations, the points of both curves, and the searches for lower electronic states (144 atoms): 570 s on 32 vCPUs (Intel Xeon 6975P-C).", "r²SCAN relaxation of the perfect supercell, and band edges in the primitive cell, in our DFT code (144 atoms): 10 s on 32 vCPUs (AMD EPYC)."]}